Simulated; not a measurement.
{"formula": "CsCuZrS3", "space_group": "Cmcm", "property": "the gap and the moments in a hybrid functional", "method": {"name": "a hybrid functional, starting from the crystal as relaxed in r²SCAN", "program": "dft", "settings": {"hybrid": "PBE0"}, "run_in": "PBE0", "as_run": ["The DFT code calculated the crystal as relaxed in r²SCAN, with no atom moved, in PBE0, which has 25% exact exchange at every range, with the rest of exchange and correlation from PBE."], "in_general": "Bands and any moments are made self-consistent in the hybrid from the ground state's magnetic order, with atoms held and without spin–orbit coupling. The less a crystal screens, the more exact exchange it needs. In our tests against 125 nonmagnetic solids' measured gaps, HSE06 was mostly nearer where PBE0 gave under 5 eV, which averaged 0.5 too wide. PBE0 was nearer above. Beyond 6.5 eV both fell short. The DFT code gives the levels and the moments, and our own scripts find the band edges among them."}, "notes": ["The DFT code calculated the crystal as relaxed in r²SCAN, with no atom moved, in PBE0, which has 25% exact exchange at every range, with the rest of exchange and correlation from PBE."], "values": {"band_gap_by_PBE0_in_eV": 2.21}, "structure": {"cell": {"a": 3.786, "b": 15.514, "c": 9.86}, "sites": [["Cs", "4c", 0, 0.258, 0.25], ["Cu", "4c", 0, 0.5338, 0.25], ["Zr", "4a", 0, 0, 0], ["S", "4c", 0, 0.9459, 0.25], ["S", "8f", 0, 0.3901, 0.5521]], "relaxed_in": "r²SCAN", "starting_structure": "a calculated one from the Alexandria database"}, "notes_on_the_results": {"notes": ["Band gap (PBE0): 2.21 eV, direct, at Γ. r²SCAN's own gap is 0.87 eV, and direct."]}, "run_times": {"this_calculation": ["PBE0 single point (12 atoms, 81 k-points): 87 s on 16 vCPUs (Intel Xeon).", "PBE0 single point with band energies (12 atoms, 81 k-points, bands at 5 k-points): 77 s on 16 vCPUs (Intel Xeon).", "Together these used 44 vCPU-minutes."]}}